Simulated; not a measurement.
{"formula": "AlF3", "space_group": "R-3c", "property": "a dopant's or impurity's charge states, levels and formation energy", "of": {"defect": "La on Al's site"}, "series": ["Guests on Al's site in AlF3 (R-3c)", "La on Al's site in different crystals"], "results": {"r²SCAN": {"method": {"name": "r²SCAN supercell at one k-point, searched from several starting structures in PBEsol, corrected for its size, and set against HSE06's band edges, with the energies of the states that are stable or nearly so from a larger supercell of 152 atoms", "program": "VASP 6.6.1 for the supercells and the alignment of the band edges, and our DFT code for the host's permittivities, gap in HSE06 and competing phases, with our own scripts for the search, the relaxations and the size correction", "known_error": "As it's run here, against 16 measured levels of s and p elements on a site (12 in Si or Ge), this method was 0.09 eV off on average, or 7% of the gap (34% at worst), where guessing mid-gap is 31% off. That passed our mark. It gave no value for 2 more. The tests of the method as it's run here weren't blind: the calculation, and our rules for which values count, were refined after results on those cases had been seen, though nothing was fitted to them. Localised holes have come out as much as 0.8 eV too deep, which for Zn in Ga₂O₃ was 108% of the measured depth. Formation energies were checked only for 8 interstitial 3d metals in Si, and were 0.43 eV (16%) from measured ones on average, and mostly too low.", "formation_energies": "They are VASP's, all lowered by 0.07 eV, which is our DFT code's difference from it on single points at a charge of 0, each with its own elements. That is because VASP's PAW files here are lighter."}, "values": {"host_band_gap_in_HSE06_eV": 10.52, "stable_charges": [1, 0], "further_charges_may_be_stable": true, "transition_levels": [{"charges": "+1/0", "rests_on": "the carrier's orbital in the distorted cell without it, which avoids self-interaction", "above_valence_band_eV": 2.19, "below_conduction_band_eV": 8.32, "kind": "hole localised at the defect"}], "formation_energy_with_fermi_level_at_valence_band_top_eV": {"+1": 0.88, "0": 3.08}, "formation_energy_with_fermi_level_in_mid_gap_eV": null, "growth_for_these_energies": {"favours_the_defect": "most", "chemical_potentials_from_elements_at_0_K_eV": {"La": -2.52, "Al": 0.0}, "in_equilibrium_with": ["solid LaF₃ from the Materials Project"]}, "unpaired_electrons": {"+1": 1, "0": 0}, "capture_of_a_carrier": {"charge_before": 1, "captures": "electron", "zero_phonon_line_eV": 8.32, "relaxation_energy_eV": 2.64, "mean_phonon_energy_meV": 65, "huang_rhys_factor": 40.7, "classical_barrier_to_nonradiative_capture_eV": 3.06, "emission_peak_if_radiative_eV": 5.68, "emission_width_at_300_K_eV": 1.06}}, "bader_charges": {"method": "Bader's partition of r²SCAN's density in our DFT code, on VASP's structures and spins, in units of e. They are usually much smaller than formal charges.", "by_the_cell's_charge": {"0": {"guest": 2.39, "atom_that_it_replaces": 2.66, "nearest_neighbours": [{"element": "F", "count": 6, "mean_charge": -0.84, "in_the_perfect_crystal": -0.89}]}}}, "second_code": {"method": "Our DFT code repeated the stable states in r²SCAN as single points on VASP's structures and spins, with its own PAW files and its own energies of the elements. It then searched each for a lower electronic state, with the spin free and the atoms held. The structures, the band edges, any change in a larger supercell and any hydrogen-like estimate are taken from the first calculation, so those aren't checked. For a localised carrier only the closed shell at its structure was repeated, since its energy is taken from that.", "levels_above_valence_band": {"(+1/0)": {"VASP_eV": 2.19, "dft_eV": 2.2, "difference_as_percent_of_the_gap": 0.1}}, "search_by_charge": {"0": "It found no state more than 0.05 eV lower."}}}, "HSE06": {"method": {"name": "HSE06 supercell at one k-point, with the atoms relaxed from where r²SCAN left them after a search in PBEsol, and also from where the other hybrid did, and corrected for its size, with r²SCAN's changes of energy in a larger supercell of 152 atoms", "program": "Our DFT code, after the semilocal runs in VASP 6.6.1, with our own scripts for the search, the relaxations and the size correction", "known_error": "As it's run here, against 18 measured levels of s and p elements on a site (13 in Si or Ge), this method was 0.08 eV off on average, or 9% of the gap (36% at worst), and mostly too high, where guessing mid-gap is 32% off. That passed our mark. The tests of the method as it's run here weren't blind: the calculation, and our rules for which values count, were refined after results on those cases had been seen, though nothing was fitted to them. It usually binds a localised hole less deeply than the study in r²SCAN does."}, "values": {"host_band_gap_eV": 10.54, "stable_charges": [2, 1, 0], "further_charges_may_be_stable": true, "transition_levels": [{"charges": "+2/+1", "above_valence_band_eV": 0.45, "below_conduction_band_eV": 10.09}, {"charges": "+1/0", "above_valence_band_eV": 0.52, "below_conduction_band_eV": 10.03}], "capture_of_a_carrier": {"charge_before": 1, "captures": "electron", "zero_phonon_line_eV": 10.03, "relaxation_energy_eV": 2.7, "mean_phonon_energy_meV": 69, "huang_rhys_factor": 39.3, "classical_barrier_to_nonradiative_capture_eV": 4.98, "emission_peak_if_radiative_eV": 7.33, "emission_width_at_300_K_eV": 1.09}}}, "DD-RSH-CAM": {"method": {"name": "DD-RSH-CAM supercell at one k-point, with the atoms relaxed from where r²SCAN left them after a search in PBEsol, and also from where the other hybrid did, and corrected for its size, with r²SCAN's changes of energy in a larger supercell of 152 atoms", "program": "Our DFT code, after the semilocal runs in VASP 6.6.1, with our own scripts for the search, the relaxations and the size correction", "known_error": "As it's run here, against 16 measured levels of s and p elements on a site (13 in Si or Ge), this method was 0.10 eV off on average, or 10% of the gap (42% at worst), and mostly too high, where guessing mid-gap is 31% off. That passed our mark. It gave no value for 2 more. The tests of the method as it's run here weren't blind: the calculation, and our rules for which values count, were refined after results on those cases had been seen, though nothing was fitted to them. Localised holes have come out over 1 eV too deep, which for Li in MgO is over 150% of the measured depth."}, "values": {"host_band_gap_eV": 15.53, "stable_charges": [2, 1, 0], "further_charges_may_be_stable": true, "transition_levels": [{"charges": "+2/+1", "above_valence_band_eV": 3.34, "below_conduction_band_eV": 12.18}, {"charges": "+1/0", "above_valence_band_eV": 3.8}]}}}, "explaining_quantities": {"about": "These are for the first supercell, and the charges that came out stable, except those whose energy is only an estimate. Each functional relaxes from the last one's structure, and stops once it's predicted to gain under 8 meV more (16 in r²SCAN, after its first step), so distances may be a few hundredths of an Å off its own minimum, or still the last one's. One k-point can split bonds that should be equal, by as much as 6% for a soft centre in a narrow gap, and so a splitting of that size doesn't show a real distortion. A guest's move off its site may be false too. Orbitals are Kohn–Sham ones at the supercell's one k-point, which misses the band edges, and count from that functional's own valence-band top with no correction for the cell's charge, so they aren't transition levels. The nearest atoms needn't all be bonded.", "host_band_edges_on_r²SCAN's_structure_with_the_mean_potentials_aligned": {"r²SCAN": {"valence_band_top_eV": 0.0, "conduction_band_bottom_eV": 9.08}, "HSE06": {"valence_band_top_eV": -1.18, "conduction_band_bottom_eV": 9.34}}, "host_static_permittivity_in_r²SCAN_principal_values": [4.7, 4.7, 5.0], "r²SCAN": {"moments_and_shares": "within VASP's atomic spheres", "nearest_atoms_of_the_replaced_atom_Å": {"F": [1.8, 1.8, 1.8, 1.8, 1.8, 1.8]}, "by_charge": {"+1": {"nearest_atoms_Å": {"F": [2.22, 2.23, 2.24, 2.24, 2.29, 2.37]}, "guest_off_its_site_Å": 0.35, "largest_move_of_a_host_atom_Å": 0.98, "percent_of_the_trapped_carrier_on_the_guest": 2}, "0": {"nearest_atoms_Å": {"F": [2.23, 2.23, 2.23, 2.26, 2.26, 2.26]}, "guest_off_its_site_Å": 0.25, "largest_move_of_a_host_atom_Å": 0.66, "the_cell's_moment_μB": 0, "highest_filled_orbital": {"eV": 0.32, "percent_on_the_guest": 4}, "lowest_empty_orbital": {"eV": 8.65, "percent_on_the_guest": 100}}}}, "HSE06": {"moments_and_shares": "Hirshfeld's and Voronoi's, in our DFT code", "nearest_atoms_of_the_replaced_atom_Å": {"F": [1.8, 1.8, 1.8, 1.8, 1.8, 1.8]}, "by_charge": {"+2": {"nearest_atoms_Å": {"F": [2.21, 2.22, 2.24, 2.24, 2.44, 2.92]}, "guest_off_its_site_Å": 0.63, "largest_move_of_a_host_atom_Å": 3.04, "the_cell's_moment_μB": 0, "highest_filled_orbital": {"eV": 0.28, "percent_on_the_guest": 0}, "lowest_empty_orbital": {"eV": 5.41, "percent_on_the_guest": 0}}, "+1": {"nearest_atoms_Å": {"F": [2.22, 2.23, 2.23, 2.23, 2.27, 2.37]}, "guest_off_its_site_Å": 0.33, "largest_move_of_a_host_atom_Å": 0.99, "the_cell's_moment_μB": 1, "moment_on_the_guest_μB": 0.02, "highest_filled_orbital": {"eV": 0.29, "percent_on_the_guest": 3}, "lowest_empty_orbital": {"eV": 2.65, "percent_on_the_guest": 2}}, "0": {"nearest_atoms_Å": {"F": [2.21, 2.21, 2.21, 2.25, 2.25, 2.25]}, "guest_off_its_site_Å": 0.25, "largest_move_of_a_host_atom_Å": 0.64, "the_cell's_moment_μB": 0, "highest_filled_orbital": {"eV": 0.35, "percent_on_the_guest": 4}, "lowest_empty_orbital": {"eV": 11.27, "percent_on_the_guest": 6}}}}, "DD-RSH-CAM": {"moments_and_shares": "Hirshfeld's and Voronoi's, in our DFT code", "nearest_atoms_of_the_replaced_atom_Å": {"F": [1.77, 1.77, 1.77, 1.77, 1.77, 1.77]}, "by_charge": {"+2": {"nearest_atoms_Å": {"F": [2.2, 2.22, 2.24, 2.28, 2.3, 2.59]}, "guest_off_its_site_Å": 0.47, "largest_move_of_a_host_atom_Å": 1.85, "the_cell's_moment_μB": 2, "moment_on_the_guest_μB": 0.0, "highest_filled_orbital": {"eV": 0.21, "percent_on_the_guest": 0}, "lowest_empty_orbital": {"eV": 9.02, "percent_on_the_guest": 1}}, "+1": {"nearest_atoms_Å": {"F": [2.18, 2.19, 2.22, 2.24, 2.28, 2.59]}, "guest_off_its_site_Å": 0.45, "largest_move_of_a_host_atom_Å": 2.05, "the_cell's_moment_μB": 1, "moment_on_the_guest_μB": 0.0, "highest_filled_orbital": {"eV": 0.22, "percent_on_the_guest": 0}, "lowest_empty_orbital": {"eV": 10.04, "percent_on_the_guest": 1}}, "0": {"nearest_atoms_Å": {"F": [2.21, 2.21, 2.21, 2.23, 2.23, 2.23]}, "guest_off_its_site_Å": 0.16, "largest_move_of_a_host_atom_Å": 0.67, "the_cell's_moment_μB": 0, "highest_filled_orbital": {"eV": 0.38, "percent_on_the_guest": 6}, "lowest_empty_orbital": {"eV": 16.25, "percent_on_the_guest": 6}}}}}, "structure": {"host": {"relaxed_in": "r²SCAN", "relaxed_by": "our DFT code", "cell": {"a": 4.884, "c": 12.484}, "sites": [["Al", "6b", 0, 0, 0], ["F", "18e", 0.4135, 0, 0.25]], "starting_structure": "a measured one from the Crystallography Open Database"}, "defect_in_r²SCAN": {"supercell_vectors_Å": [[-4.884, -8.459, 0.0], [-9.768, 0.0, 0.0], [-4.884, -2.82, -8.323]], "the_16_nearest_atoms_from_the_guest_by_charge_Å": {"+1": [["F", 1.29, -1.57, 0.9], ["F", 1.07, 1.71, 0.94], ["F", -0.8, 1.41, -1.54], ["F", -0.43, -1.58, -1.53], ["F", 1.81, 0.21, -1.39], ["F", -1.94, -0.05, 1.35], ["F", -1.71, -2.71, 0.59], ["F", -1.09, 3.07, 0.69], ["F", -3.15, 0.32, -1.19], ["F", -0.78, 1.73, 2.8], ["F", -0.86, -1.79, 2.74], ["Al", -2.43, -1.71, 1.83], ["Al", 0.29, 2.97, 1.88], ["F", 2.21, 0.0, 2.76], ["Al", -2.3, 1.43, -2.42], ["Al", 2.74, -1.54, 1.88]], "0": [["F", 0.93, 1.77, 0.98], ["F", -2.01, -0.11, 0.96], ["F", 1.06, -1.7, 0.98], ["F", 1.7, 0.17, -1.48], ["F", -1.02, 1.38, -1.48], ["F", -0.7, -1.58, -1.47], ["F", 1.97, -0.01, 2.78], ["F", -0.99, 1.7, 2.78], ["F", -1.0, -1.73, 2.77], ["F", 3.32, -0.42, 0.72], ["F", -1.32, 3.07, 0.72], ["F", -2.02, -2.7, 0.72], ["Al", 0.06, 2.97, 1.92], ["Al", 2.53, -1.55, 1.91], ["Al", -2.62, -1.45, 1.91], ["F", 1.99, 2.77, -1.23]]}}}, "notes": {"on all the methods": ["Charges from +2 to −1 were calculated, in a supercell of 64 atoms whose images lie 9.8 Å apart. There, at one mean-value k-point, away from Γ, VASP relaxed 25 defect structures with PBEsol, and then, with r²SCAN, the best at each charge that the defect held. A relaxation stops, often at its first step in the second functional, once it is predicted to gain under 4 meV more in the first or 8 meV in the second (16 after its first step), and that gain is counted. One that runs out of steps may have up to 50 meV left. The size correction (after Kumagai and Oba) uses a static permittivity of 4.7 to 5.0 by axis. Of the structures in PBEsol, 4 began from random distortions, at a charge of 0. Where PBEsol left other forms near the best there, the lowest few were relaxed in r²SCAN too. That stage found no clearly lower state that is counted.", "An electron that might trap itself beside it wasn't sought.", "Only the nearest neighbours are listed, so longer bonds may be left out.", "Every value leaves out spin–orbit coupling, which in r²SCAN hardly changes the host's gap.", "The host was relaxed with its symmetry kept. On a coarser k-mesh that both codes took, VASP's gap with the supercell's PAW files differs from our DFT code's in HSE06 by −0.041 eV (−0.4%), and in DD-RSH-CAM by −0.172 eV (−1.1%). The conduction-band bottom is set by our DFT code's gap, so depths below it from VASP's cells would change by as much against VASP's own.", "DD-RSH-CAM's share of exact exchange comes from the electronic permittivity in r²SCAN, and wasn't made self-consistent. Fitted to the screening in the random-phase approximation on r²SCAN's bands, its inverse range is 1.55 Å⁻¹.", "The search can still miss a lower structure. In 91 settled defects of a random sample, twelve further random starting structures at each charge that they held lowered the least energy at some Fermi level by over 0.1 eV in 11, in r²SCAN's first supercell. The median of those falls was 0.4 eV (17% of the gap), and the largest 1.9 eV. Counting unstable charges too, 27 of 424 states fell by over 0.1 eV. This record's values include no such further random structures.", "To scale any error here, 0.1 eV is 0.95% of this crystal's gap in HSE06. The tests and other runs of ours that the methods' notes cite mostly used earlier builds of the programs."], "on r²SCAN": ["Aligned by the mean electrostatic potential, HSE06's valence-band top lies 1.18 eV below r²SCAN's, and its conduction-band bottom 0.26 eV above r²SCAN's, whose gap is 9.08 eV with the supercell's settings. Unless it is said below, a deep level stays put while those edges move, so its depth changes by that edge's shift.", "With r²SCAN, VASP also relaxed the states that are stable or nearly so in a larger supercell, of 152 atoms whose images lie 12.5 Å apart, and corrected them likewise. That changed their energies by +0.20 eV at +1 with the hole trapped, +0.26 eV at +1 with the hole trapped in another way and −0.01 eV at 0. The results include those changes, while the structures are the first cell's. Any other charge takes the change of the nearest one that was repeated without a trapped carrier. Counting from the valence-band top, the first cell alone gave (+1/0) at 2.40 eV. A still larger cell might move (+1/0) by up to as much again, either way.", "At the level (+1/0) the hole is localised on a single F (one with 2 Al neighbours). Its energy is taken from the orbital that it empties, in the distorted cell with that orbital filled, since r²SCAN would spread it out, and moves with the valence-band top from r²SCAN to HSE06.", "At a charge of 0, it has 6 F at 2.23 to 2.26 Å, where Al had 6 F at 1.80 Å, and lies 0.3 Å off the site. At a charge of +1 the defect has the localised hole. 70% of its orbital is on one F, with 23% on another F nearby. The first F's 2 bonds to Al, of 1.81 Å, lengthen by 0.24 Å. Farther out, one F at 2.34 Å moves most, by 0.45 Å inwards.", "At a charge of +1 the defect can capture an electron from the conduction-band bottom, which frees 8.32 eV. The atoms then move, by 4.2 amu^½ Å in mass-weighted distance, and give 2.64 eV to phonons, so the emission peaks at 5.68 eV. That relaxation includes its change of −0.03 eV from the first supercell to the larger one in r²SCAN, since that cell changed the two charges' energies unequally. Of the first supercell's 2.67 eV, 0.64 eV is the correction for the cell's size, mostly for the ions' polarisation beyond it. The motion and its forces are only those within the cell. By the forces that set off that motion, the phonons' mean energy is 65 meV, and so the Huang–Rhys factor is 41. That makes the band 0.97 eV wide at half its height in the cold, and 1.06 eV at 300 K. The two states' parabolas cross 3.1 eV up, which is the classical barrier to capture without light. Any error in HSE06's gap passes into these energies. Stiff modes rule the phonons' mean energy, so the Huang–Rhys factor is a lower bound. In our tests of an earlier version of this method in GaN, emission peaks were 0.15 to 0.9 eV too low, or 4 to 26% of its gap.", "Where La has a partly filled d or f shell, its levels are less sure, since r²SCAN misplaces such a shell. At a charge of +2 a state with two unpaired electrons lay lowest in PBEsol, but had some of its charge in a band. So the one that was kept, with no unpaired electrons, may be an excited state, and that charge more stable than it seems. The search stops at a charge of −1, though the defect may have room for more electrons. So a level may be missing, and the formation energy too high where the Fermi level is high. Runs beyond it were made, but some didn't settle or moved atoms too far out for this cell.", "By this method a hole also traps itself in the perfect crystal, by 1.62 eV, so no more than the rest of its depth binds it to the defect.", "These numbers aren't settled, and are only for information. In mid-gap the formation energy came out at 3.08 eV.", "No formation energy is given at a charge of +2, where the spin that lay lowest in PBEsol had some of its charge in a band, so that the one that was kept may be an excited state.", "F₂ is taken as no richer than at 1000 K and 1 bar, and all else is at 0 K.", "The supercell's shape and volume were held, and the strain around this La reaches its images, so the formation energies may be too high or too low.", "HSE06 often makes so wide a gap too narrow, by a few tenths of an eV or, in the widest, by over 2 eV, so levels may lie further from one edge or both than is given, and one just inside the true gap may be missed. The edges' error also passes into the formation energies of charged states, and of those with a shallow or localised carrier.", "The chemical potentials rest on energies at 0 K in r²SCAN, by our DFT code, of the elements, the host and any competing phases, each relaxed within its symmetry and searched for lower magnetic states in small cells. Those phases were picked from lists of known and predicted crystals by earlier calculations and learned potentials' estimates, so one may have been missed. Unmeasured cells that seem to be only the host with a little of the guest weren't counted.", "The formation energy depends only on the difference between the two chemical potentials, and other pairs may give the same."], "on HSE06": ["Our DFT code then relaxed the perfect cell and seven of the defect's structures in HSE06, on the same lattice. The perfect cell's atoms moved by up to 0.01 Å, which gained 0.02 eV, and the defect's structures were given the same moves beforehand. The valence-band top and the gap of 10.54 eV are HSE06's by our DFT code for the crystal's own cell, whose atoms were relaxed likewise, but on a k-mesh and with its symmetry kept. That widened the gap by 0.03 eV.", "At each structure's end our DFT code searched for a lower electronic state, with the net spin free. The atoms were held in that search, so it can miss a state that is lower only once they have moved. For the states that count it found none more than 0.03 eV lower.", "At a charge of +2 the defect was also relaxed from the structure and spin that it has in DD-RSH-CAM, which gave no clearly lower state that it holds tightly. At a charge of +1 the defect was also relaxed from the structure and spin that it has in DD-RSH-CAM, which gave no clearly lower state that it holds tightly.", "With r²SCAN, VASP also relaxed the states that are stable or nearly so in a larger supercell, of 152 atoms whose images lie 12.5 Å apart, and corrected them likewise. That changed their energies by +0.20 eV at +1 and −0.01 eV at 0. HSE06 wasn't run in that cell, and its energies at those charges are given the same changes. A still larger cell might move a level by up to as much again, either way. Any other charge takes the change of the nearest one that was repeated without a trapped carrier. Where its own hole is spread and not trapped, that state takes the change of the one without it.", "As the Fermi level rises through the gap, the defect's charge goes from +2 to +1, then 0. (+2/+1) lies 0.45 eV above the valence-band top and 10.09 eV below the conduction-band bottom. (+1/0) lies 0.52 eV above the valence-band top and 10.03 eV below the conduction-band bottom. No negative state was found to be stable in the gap.", "Counting from the valence-band top, the study from r²SCAN's energies, in HSE06's gap of 10.52 eV on r²SCAN's structure, has (+1/0) at 2.19 eV. That study's energy at a charge of +1 isn't plain r²SCAN's, whose self-interaction tends to spread a carrier. The trapped hole's energy is taken from its orbital, as calculated in the same structure without that carrier.", "At a charge of 0, it has 6 F at 2.21 to 2.25 Å, where Al had 6 F at 1.80 Å. At a charge of +1, with one unpaired electron and 92% of the atoms' spin on two F, it has 6 F at 2.22 to 2.37 Å, where Al had 6 F at 1.80 Å, and lies 0.3 Å off the site, and one F atom has moved 1.0 Å away from the defect's site. At a charge of +2, it has 5 F at 2.21 to 2.44 Å, where Al had 6 F at 1.80 Å (of which 1 F is now 3.57 Å away), and lies 0.6 Å off the site, and 2 F atoms have moved 2.5 to 3.0 Å off their sites, and two F have formed a bond of 1.39 Å.", "The defect's own relaxation in HSE06 gained 1.10 eV at +2, 0.03 eV at +1 and 0.01 eV at 0. With self-interaction taken out, the study in r²SCAN traps a hole 2.19 eV from the valence-band top, at a charge of +1. Methods can differ by half an eV or more on such a carrier, even on one structure.", "At a charge of +1 the defect can capture an electron from the conduction-band bottom, which frees 10.03 eV. The atoms then move, by 4.4 amu^½ Å in mass-weighted distance, and give 2.70 eV to phonons, so the emission peaks at 7.33 eV. Of that relaxation, 0.51 eV is the correction for the cell's size, mostly for the ions' polarisation beyond it. The motion and its forces are only those within the cell. By the forces that set off that motion, the phonons' mean energy is 69 meV, and so the Huang–Rhys factor is 39. That makes the band 1.01 eV wide at half its height in the cold, and 1.09 eV at 300 K. The two states' parabolas cross 5.0 eV up, which is the classical barrier to capture without light. Any error in HSE06's gap passes into these energies. Stiff modes rule the phonons' mean energy, so the Huang–Rhys factor is a lower bound. This hybrid's light, as it's calculated here, wasn't checked against measurement.", "Where La has a partly filled d or f shell, its levels are less sure, since its starting structures and spins come from semilocal functionals, and a hybrid too can misplace such a shell. The search stops at a charge of −1, though the defect may have room for more electrons. So a level may be missing where the Fermi level is high. Runs beyond it were made, but some didn't settle or moved atoms too far out for this cell.", "The charge +1 is stable by only 0.04 eV, which is within this method's error, so it may not be stable at all. In the study in r²SCAN, the last hole at a charge of +2 is bound hardly more deeply, if at all, than one that traps itself in the perfect crystal, which gains 1.62 eV with its self-interaction avoided. So it may belong or pass to the host, and that charge may not be stable. HSE06 often makes so wide a gap too narrow, by a few tenths of an eV or, in the widest, by over 2 eV, so levels may lie further from one edge or both than is given, and one just inside the true gap may be missed.", "The search can miss holes that are trapped on separate anions, and the hybrid was given a further start for them only where its notes say so, on one choice of atoms. So a state with several holes may lie lower than any here, by some tenths of an eV or more, which would move or add levels on the valence band's side.", "This La has no valence electron left to give once the defect's charge is 0, so at +2 the further holes are on the host's atoms."], "on DD-RSH-CAM": ["Our DFT code then relaxed the perfect cell and seven of the defect's structures in DD-RSH-CAM, on the same lattice. The perfect cell's atoms moved by up to 0.14 Å, which gained 0.98 eV, and the defect's structures were given the same moves beforehand. The valence-band top and the gap of 15.53 eV are DD-RSH-CAM's by our DFT code for the crystal's own cell, whose atoms were relaxed likewise, but on a k-mesh and with its symmetry kept. That widened the gap by 0.12 eV. DD-RSH-CAM's share of exact exchange falls from 100% at short range to 51% at long range, which is the inverse of the crystal's electronic permittivity, and is half way between at 0.3 Å.", "At each structure's end our DFT code searched for a lower electronic state, with the net spin free. The atoms were held in that search, so it can miss a state that is lower only once they have moved. For the states that count it found none more than 0.03 eV lower.", "At a charge of +2 the defect was also relaxed from the structure and spin that it has in HSE06, which gave no clearly lower state that it holds tightly. At a charge of +1 the defect was also relaxed from the structure and spin that it has in HSE06, which gave no clearly lower state that it holds tightly.", "With r²SCAN, VASP also relaxed the states that are stable or nearly so in a larger supercell, of 152 atoms whose images lie 12.5 Å apart, and corrected them likewise. That changed their energies by +0.20 eV at +1 and −0.01 eV at 0. DD-RSH-CAM wasn't run in that cell, and its energies at those charges are given the same changes. A still larger cell might move a level by up to as much again, either way. Any other charge takes the change of the nearest one that was repeated without a trapped carrier. Where its own hole is spread and not trapped, that state takes the change of the one without it.", "No negative state was found to be stable in the gap.", "Counting from the valence-band top, the study from r²SCAN's energies, in HSE06's gap of 10.5 eV, has (+1/0) at 2.19 eV. That puts (+1/0) 8.32 eV below HSE06's conduction-band bottom. That study's energy at a charge of +1 isn't plain r²SCAN's, whose self-interaction tends to spread a carrier. The trapped hole's energy is taken from its orbital, as calculated in the same structure without that carrier.", "At a charge of 0, it has 6 F at 2.21 to 2.23 Å, where Al had 6 F at 1.77 Å. At a charge of +1, with one unpaired electron and 93% of the atoms' spin on one F, it has 6 F at 2.18 to 2.59 Å, where Al had 6 F at 1.77 Å, and lies 0.4 Å off the site, and one F atom has moved 2.0 Å off its site. At a charge of +2, with two unpaired electrons and 91% of the atoms' spin on two F, it has 6 F at 2.20 to 2.59 Å, where Al had 6 F at 1.77 Å, and lies 0.5 Å off the site, and one F atom has moved 1.8 Å off its site.", "The defect's own relaxation in DD-RSH-CAM gained 4.35 eV at +2, 2.54 eV at +1 and 0.24 eV at 0. With self-interaction taken out, the study in r²SCAN traps a hole 2.19 eV from the valence-band top, at a charge of +1. Methods can differ by half an eV or more on such a carrier, even on one structure.", "Its luminescence isn't settled, since the larger supercell changed its two charges' energies unequally, and gave no relaxation energy that applies to it. The atoms then rearrange, by 8.9 amu^½ Å in mass-weighted distance. An atom moves by 1.5 Å or more, even to the nearest copy of the final structure. Any error in DD-RSH-CAM's gap passes into these energies.", "Where La has a partly filled d or f shell, its levels are less sure, since its starting structures and spins come from semilocal functionals, and a hybrid too can misplace such a shell. The search stops at a charge of −1, though the defect may have room for more electrons. So a level may be missing where the Fermi level is high. Runs beyond it were made, but some didn't settle or moved atoms too far out for this cell.", "In the study in r²SCAN, the last hole at a charge of +2 is bound hardly more deeply, if at all, than one that traps itself in the perfect crystal, which gains 1.62 eV with its self-interaction avoided. So it may belong or pass to the host, and that charge may not be stable. In our tests on seven alkali halides, DD-RSH-CAM's gap was within 0.45 eV of the measured one in five, and 0.8 and 1.3 eV too wide in the two fluorides. So this gap may be too wide, and levels may lie nearer one edge or both than is given.", "The search can miss holes that are trapped on separate anions, and the hybrid was given a further start for them only where its notes say so, on one choice of atoms. So a state with several holes may lie lower than any here, by some tenths of an eV or more, which would move or add levels on the valence band's side."]}, "run_times": ["HSE06 single point, with a search for lower states, in our DFT code, 2 runs (64 atoms): 109 to 165 s each on 8 vCPUs (AMD EPYC, Intel Xeon).", "HSE06 relaxation, with a search for lower states, in our DFT code, 9 runs (64 atoms): 71 to 1,463 s each on 8 vCPUs (AMD EPYC, Intel Xeon).", "HSE06 band edges of the host in our DFT code (8 atoms): 6 s on 16 vCPUs (AMD EPYC).", "HSE06 relaxation of the host's own cell in our DFT code (8 atoms): 19 s on 8 vCPUs (AMD EPYC).", "HSE06 band edges of the host in our DFT code (8 atoms): 10 s on 8 vCPUs (AMD EPYC).", "DD-RSH-CAM single point, with a search for lower states, in our DFT code, 2 runs (64 atoms): 108 to 190 s each on 8 vCPUs (AMD EPYC).", "DD-RSH-CAM relaxation, with a search for lower states, in our DFT code, 9 runs (64 atoms): 182 to 3,850 s each on 8 vCPUs (AMD EPYC, Intel Xeon).", "DD-RSH-CAM band edges of the host in our DFT code (8 atoms): 11 s on 16 vCPUs (AMD EPYC).", "DD-RSH-CAM relaxation of the host's own cell in our DFT code (8 atoms): 32 s on 8 vCPUs (AMD EPYC).", "DD-RSH-CAM band edges of the host in our DFT code (8 atoms): 18 s on 8 vCPUs (AMD EPYC).", "HSE06 single point of a reference in our DFT code, 2 runs (1 to 4 atoms): 11 to 67 s each on 8 vCPUs (AMD EPYC).", "r²SCAN single point, with a search for lower states, in our DFT code, 3 runs (64 atoms): 21 to 103 s each on 8 vCPUs (AMD EPYC, Intel Xeon).", "r²SCAN single point of a reference in our DFT code, 2 runs (1 to 4 atoms): 3 to 20 s each on 8 vCPUs (AMD EPYC, Intel Xeon)."]}